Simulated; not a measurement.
{"formula": "CdTe", "space_group": "F-43m", "property": "the band gap in LAK, TASK, mTASK or HLE17, semilocal stand-ins for a hybrid", "method": {"name": "a meta-GGA made for gaps, starting from the crystal as relaxed in r²SCAN+rVV10", "program": "VASP 6.6.1", "settings": {"functional": "TASK"}, "run_in": "TASK", "in_general": "Each meta-GGA is self-consistent on the ground state's structure and magnetic order, without spin–orbit coupling. In our tests against measured gaps, mean errors for s–p semiconductors and wide-gap insulators were: TASK +0.1 and −0.5 eV, mTASK +0.4 and +0.5, LAK −0.2 and −2.4, HLE17 −0.3 and −1.7, and r²SCAN −0.6 and −2.5. All were low for oxides with empty d shells, and TASK averaged −0.7 in oxides and fluorides. VASP gives the levels, and our own scripts find the band edges. Any check in GPAW calls Libxc through a wrapper of our own for LAK and HLE17, and makes some of its PAW files afresh."}, "values": {"band_gap_in_TASK_in_eV": 1.99, "excess_of_the_least_direct_gap_over_the_band_gap_in_TASK_in_eV": 0}, "structure": {"cell": {"a": 6.52}, "sites": [["Cd", "4a", 0, 0, 0], ["Te", "4c", 0.25, 0.25, 0.25]], "relaxed_in": "r²SCAN+rVV10", "starting_structure": "a measured one from the Crystallography Open Database"}, "notes_on_the_results": {"notes": ["Band gap in TASK, by VASP, on the structure that r²SCAN+rVV10 gave: 1.99 eV, direct, at Γ.", "Band gap in r²SCAN+rVV10 itself, by our DFT code in the ground state: 1.17 eV, direct, at Γ."]}, "run_times": {"this_calculation": ["VASP, TASK ground state and band-edge search (2 atoms, 5×5×5 k-mesh): 33 s on 16 vCPUs (AMD EPYC)."]}}